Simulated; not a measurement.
{"material": "amorphous Si₄₇Al₃₂B₂₁ oxynitride with 5% N", "family": "silicate glasses and oxynitrides", "design": {"base": "Si", "second": "B", "second_percent": 21, "third": "Al", "third_percent": 32, "fourth": null, "fourth_percent": 0, "nitrogen": 5}, "nominal_atomic_percent": {"Al": 11.88, "B": 7.8, "N": 3.14, "O": 59.72, "Si": 17.45}, "method": "One cell of this glass, which learned potentials quenched from the melt and DFT then relaxed. One cell's values scatter about the glass's. Springs kept the hot anions from pairing. So fast a quench leaves more disorder than a real glass has, and the composition may really crystallise or unmix. VASP then calculated the cells in r²SCAN+rVV10 at one k-point, without spin. A cell counts as relaxed if no force is over 0.15 eV/Å. A learned potential proposes how the ions follow a strain or a field, and directions in which it slides are pinned. That can leave one cell's modulus a fifth too high. The moduli are Voigt's averages, an upper bound. Neighbours are counted within 1.32 times the cation's usual distance to its three nearest anions, and their means are over the cations. The mean bond length averages each kind of bond's median. The formation energy is from the elements' crystals and molecules, whose runs had their own cutoff and k-meshes, with no correction. The electrons' responses are plain r²SCAN's. The spectrum is of independent electrons on a finer mesh, with the empty bands raised by HSE06's shift. Tauc's line is fitted where α is 30,000 to 200,000 per cm, and no gap is given where it ends well below the cells' lowest transitions. The index is at 633 nm, from ε∞ in a finite field, with that spectrum's dispersion.", "check_against_measurements": {"summary": "Against measurements on dense films and bulk glasses of oxides and oxynitrides, this method's mean error, and its root-mean-square error in a change, were: density 1% low and 5% (45 cases); Young's modulus 18% low and 21% (29 cases); index 1% high and 3% (34 cases); dielectric constant κ 3% low and 37% (76 cases); Tauc gap 13% low and 23% (31 cases, and 1 with no value). Over amorphous materials of all sorts, they were 1% high and 2% for 50 bond lengths, and 1% high and 13% for 53 coordination numbers. No formation energy or thermal conductivity was compared.", "properties": {"density": {"bar": "met", "least_change_taken_as_resolved": "12%"}, "Young's modulus": {"bar": "missed, with an error in a change of 21% (23% among films), against a bar of 11% and 64% for predicting no change", "least_change_taken_as_resolved": "26%"}, "refractive index": {"bar": "missed, with an error in a change of 4.1% among films, against a bar of 3.5% and 19% for predicting no change", "least_change_taken_as_resolved": "7%"}, "dielectric constant κ": {"bar": "missed, with an error in a change of 37% (45% among films), against a bar of 15% and 90% for predicting no change", "least_change_taken_as_resolved": "57%"}, "Tauc gap": {"bar": "missed, with an error in a change of 23%, against a bar of 9% and 39% for predicting no change", "least_change_taken_as_resolved": "26%"}, "mean bond length": {"bar": "missed, with an error in a change of 2.7% among films, against a bar of 2% and 22% for predicting no change", "least_change_taken_as_resolved": "4%"}, "mean coordination number": {"bar": "missed, with an error in a change of 13% (15% among films), against a bar of 10% and 69% for predicting no change", "least_change_taken_as_resolved": "17%"}}}, "atoms_in_the_cell": {"Al": 11, "B": 8, "N": 3, "O": 58, "Si": 17}, "density_g_per_cm3": 2.209, "youngs_modulus_gpa": 58.832, "mean_coordination": 3.833, "mean_bond_length_angstrom": 1.637, "formation_energy_ev_per_atom": -2.793, "static_dielectric_constant": 4.789, "refractive_index": 1.5, "tauc_gap_ev": 6.763, "bulk_modulus_gpa": 39.293, "shear_modulus_gpa": 23.524, "electronic_dielectric_constant": 2.223, "hse06_gap_between_levels_at_gamma_ev": 5.075, "failures": [], "structure_from_the_learned_potential": {"cubic_cell_side_angstrom": 11.214, "positions_angstrom": {"Al": [[0.548, 4.708, 6.957], [0.459, 10.878, 9.423], [2.224, 2.396, 5.178], [0.102, 1.817, 11.037], [5.88, 7.459, 9.347], [1.753, 7.639, 0.734], [2.041, 4.52, 0.712], [4.373, 4.032, 3.248], [7.594, 3.816, 5.762], [9.111, 6.687, 9.64], [1.274, 2.892, 2.486]], "B": [[6.221, 9.369, 0.376], [0.216, 2.268, 8.231], [3.302, 7.446, 9.514], [7.815, 8.286, 7.9], [4.196, 5.253, 10.378], [9.722, 6.976, 6.903], [3.229, 4.61, 7.008], [0.501, 10.404, 1.173]], "N": [[9.895, 5.081, 10.196], [4.185, 3.75, 7.04], [9.028, 7.483, 8.046]], "O": [[6.366, 1.607, 9.646], [2.266, 7.552, 10.296], [8.299, 3.406, 2.738], [0.369, 0.003, 0.021], [2.683, 3.968, 2.297], [2.186, 5.361, 6.963], [9.986, 7.41, 11.047], [10.949, 3.448, 2.973], [0.548, 1.486, 9.349], [10.194, 10.41, 8.777], [8.253, 0.944, 7.935], [10.858, 1.582, 7.203], [9.361, 7.501, 5.656], [3.825, 10.383, 4.99], [3.753, 3.003, 4.593], [6.713, 2.954, 7.128], [6.125, 3.498, 4.815], [5.718, 8.507, 10.685], [1.296, 10.144, 4.362], [4.038, 10.66, 7.595], [10.645, 5.973, 6.967], [3.004, 4.72, 10.548], [10.695, 0.953, 4.709], [2.211, 9.037, 6.556], [4.225, 5.69, 3.685], [6.588, 7.696, 7.835], [1.863, 10.077, 8.99], [6.641, 6.28, 1.504], [2.499, 1.085, 6.232], [3.023, 7.093, 1.757], [7.794, 9.644, 8.078], [3.742, 8.283, 8.548], [0.974, 9.159, 1.141], [1.67, 1.562, 3.594], [9.738, 2.475, 11.144], [1.162, 2.89, 0.697], [0.867, 5.944, 0.733], [5.338, 4.785, 10.912], [8.223, 11.124, 10.319], [9.697, 5.341, 1.602], [7.744, 7.345, 3.591], [7.209, 1.624, 0.978], [7.627, 5.538, 5.707], [8.257, 3.329, 9.076], [9.163, 3.003, 5.63], [5.13, 1.266, 6.017], [5.209, 7.975, 2.997], [5.647, 3.475, 2.136], [2.883, 7.994, 4.206], [7.283, 6.373, 10.111], [0.673, 3.29, 5.605], [4.342, 6.434, 9.616], [7.645, 4.087, 0.333], [5.938, 10.716, 0.227], [0.438, 3.575, 8.277], [9.553, 5.401, 4.079], [6.992, 8.925, 1.448], [0.111, 11.14, 2.291]], "Si": [[8.508, 6.47, 4.749], [5.078, 2.896, 5.893], [10.458, 5.952, 0.337], [10.529, 2.213, 5.737], [9.012, 3.702, 10.432], [6.677, 7.656, 2.423], [6.722, 5.481, 0.142], [0.613, 0.25, 3.794], [3.823, 7.143, 3.169], [2.912, 9.552, 7.931], [9.638, 4.356, 2.877], [7.11, 3.053, 1.699], [2.569, 9.344, 5.003], [8.662, 10.809, 8.759], [6.905, 0.67, 10.902], [3.902, 0.265, 6.207], [7.315, 2.171, 8.415]]}}, "structure_relaxed_by_dft": {"cubic_cell_side_angstrom": 11.123, "positions_angstrom": {"Al": [[0.572, 4.704, 6.916], [0.45, 10.762, 9.329], [2.145, 2.346, 5.214], [0.124, 1.767, 10.976], [5.741, 7.37, 9.171], [1.749, 7.532, 0.734], [2.064, 4.457, 0.779], [4.469, 3.986, 3.408], [7.486, 3.865, 5.633], [9.014, 6.646, 9.564], [1.306, 2.843, 2.521]], "B": [[6.135, 9.275, 0.279], [0.236, 2.279, 8.192], [3.257, 7.285, 9.419], [7.718, 8.216, 7.779], [4.144, 5.091, 10.266], [9.658, 6.959, 6.849], [3.234, 4.65, 7.052], [0.489, 10.278, 1.174]], "N": [[9.833, 5.051, 10.083], [4.207, 3.816, 7.208], [8.939, 7.444, 7.973]], "O": [[6.288, 1.638, 9.522], [2.221, 7.408, 10.191], [8.233, 3.364, 2.736], [0.34, 11.071, 0.012], [2.704, 3.918, 2.362], [2.193, 5.392, 6.913], [9.894, 7.366, 10.976], [10.872, 3.373, 2.99], [0.57, 1.458, 9.281], [10.112, 10.343, 8.604], [8.133, 0.948, 7.769], [10.693, 1.641, 7.182], [9.32, 7.505, 5.595], [3.765, 10.365, 4.968], [3.645, 3.057, 4.741], [6.643, 3.013, 7.021], [5.943, 3.563, 4.778], [5.602, 8.377, 10.551], [1.228, 10.032, 4.389], [4.056, 10.538, 7.577], [10.566, 5.943, 6.91], [2.96, 4.556, 10.464], [10.56, 0.947, 4.703], [2.235, 8.913, 6.521], [4.262, 5.669, 3.711], [6.498, 7.616, 7.683], [1.865, 9.942, 8.951], [6.628, 6.22, 1.475], [2.442, 1.081, 6.319], [3.057, 6.97, 1.707], [7.674, 9.579, 7.943], [3.763, 8.156, 8.497], [0.986, 9.042, 1.169], [1.662, 1.506, 3.637], [9.67, 2.434, 11.04], [1.174, 2.826, 0.745], [0.871, 5.867, 0.755], [5.292, 4.693, 10.84], [8.148, 11.046, 10.162], [9.617, 5.251, 1.568], [7.781, 7.382, 3.476], [7.143, 1.578, 0.95], [7.528, 5.58, 5.556], [8.222, 3.303, 8.953], [9.027, 3.026, 5.541], [5.073, 1.318, 6.076], [5.213, 7.947, 2.924], [5.608, 3.424, 2.148], [2.888, 7.962, 4.123], [7.196, 6.304, 9.966], [0.636, 3.29, 5.586], [4.272, 6.257, 9.47], [7.595, 4.031, 0.308], [5.833, 10.619, 0.105], [0.525, 3.574, 8.239], [9.53, 5.393, 4.037], [6.967, 8.876, 1.323], [0.1, 11.041, 2.28]], "Si": [[8.487, 6.495, 4.654], [5.009, 2.956, 6.004], [10.384, 5.899, 0.325], [10.384, 2.232, 5.699], [8.965, 3.668, 10.321], [6.675, 7.631, 2.332], [6.668, 5.424, 0.107], [0.565, 0.226, 3.796], [3.844, 7.085, 3.125], [2.924, 9.433, 7.897], [9.584, 4.304, 2.867], [7.06, 3.008, 1.674], [2.551, 9.271, 4.968], [8.574, 10.733, 8.598], [6.827, 0.668, 10.754], [3.864, 0.288, 6.228], [7.244, 2.187, 8.294]]}}, "run_times": ["melt and quench on the learned potential PET-MAD-S 1.6 (with VASP's single points, to correct its pressure), 6 runs (97 atoms): 5,519 to 5,736 s each on 4 vCPUs (AMD EPYC).", "r²SCAN+rVV10 relaxation in VASP, 6 runs (97 atoms): 286 to 665 s each on 16 vCPUs (AMD EPYC).", "r²SCAN response to a field in VASP, 4 runs (97 atoms): 571 to 1,305 s each on 16 vCPUs (AMD EPYC, Intel Xeon).", "r²SCAN+rVV10 force constants in VASP, 4 runs (97 atoms): 421 to 651 s each on 16 vCPUs (AMD EPYC).", "r²SCAN+rVV10 elastic constants in VASP, 6 runs (97 atoms): 509 to 1,043 s each on 16 vCPUs (AMD EPYC, Intel Xeon).", "HSE06 levels in VASP, 4 runs (97 atoms): 63 to 171 s each on 16 vCPUs (AMD EPYC, Intel Xeon).", "r²SCAN optical spectrum in VASP, 4 runs (97 atoms): 450 to 712 s each on 16 vCPUs (AMD EPYC).", "r²SCAN response to a field in VASP (again, by damped steps, as the Born charges had missed their sum rule), 2 runs (97 atoms): 2,014 to 2,084 s each on 16 vCPUs (AMD EPYC)."]}